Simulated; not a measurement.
{"formula": "AgGaTeS", "space_group": "Cc", "property": "piezoelectric response", "method": {"name": "r²SCAN+rVV10, from the Berry phases and stresses of strained cells, the Born charges and the vibrations at Γ, at 0 K, with the response to a field in r²SCAN", "program": "dft", "known_error": "In our tests of r²SCAN on three crystals like wurtzite, d₃₃ was 2 to 20% from the measured one, and a soft crystal's coefficients, or those whose electrons' and atoms' parts largely cancel, can be much further off."}, "notes": ["The coefficients are the independent ones of one domain, in Voigt's notation, with x along a and y in the plane of a and b. e is for a held strain, and d for a free crystal.", "The values leave out spin–orbit coupling.", "The remaining notes are on the crystal's structure and ground state.", "r²SCAN+rVV10 puts Cu's and Ag's filled d levels too high, so such a compound's gap is typically 0.6 to 1.1 eV too narrow, and can close."], "caution": "Some of these results are doubtful; see the notes after them.", "structure": {"cell": {"a": 8.519, "b": 8.545, "c": 6.87, "beta": 125.84}, "sites": [["Ag", "4a", 0, 0.152, 0], ["Ga", "4a", 0.0377, 0.3894, 0.5004], ["Te", "4a", 0.1611, 0.1314, 0.7473], ["S", "4a", 0.1377, 0.3969, 0.253]], "relaxed_in": "r²SCAN+rVV10", "starting_structure": "a calculated one, made by putting other elements into a structure from the Materials Project or the Crystallography Open Database and relaxing it with the learned potential PET-OMat"}, "values": {"largest_longitudinal_e_C_per_m2": 0.2, "largest_longitudinal_d_pC_per_N": 4.3, "largest_shear_d_pC_per_N": 11.5, "size_of_hydrostatic_d_pC_per_N": 0.7, "largest_longitudinal_g_mV_m_per_N": 43.6, "largest_thickness_coupling_k2_percent": 0.4, "largest_shear_thickness_coupling_k2_percent": 2.6, "largest_clamped_film_e31f_C_per_m2": 0.34, "largest_harvesting_figure_GPa": 1.3, "e_C_per_m2": {"e11": -0.07, "e12": 0.06, "e13": 0.05, "e15": -0.2, "e24": 0.22, "e26": 0.08, "e31": 0.08, "e32": -0.02, "e33": 0.04, "e35": 0.11}, "d_pC_per_N": {"d11": -3.2, "d12": 1.7, "d13": 1.4, "d15": -9.0, "d24": 8.6, "d26": 7.7, "d31": 1.6, "d32": -1.7, "d33": 0.8, "d35": 5.0}, "elastic_constants_GPa": {"C11": 84.0, "C12": 40.1, "C13": 49.8, "C22": 87.1, "C23": 52.8, "C33": 68.4, "C44": 27.3, "C55": 24.6, "C66": 13.6, "C15": -5.8, "C25": 4.0, "C35": -2.2, "C46": -2.4}}, "ground_state": {"method": "r²SCAN+rVV10", "program": "dft", "energy_above_hull_meV_per_atom": 27, "magnetic_order": "none"}, "notes_on_the_results": {"notes": ["The longitudinal e is largest in size along (x, y, z) = (0.23, 0.78, 0.58), at +0.20 C/m². Of that, −0.59 comes from the electrons with the atoms held, and +0.79 from the atoms' shifts.", "A plate's most nearly longitudinal thickness vibration has a coupling k² of up to 0.4%, with the plate's normal along (x, y, z) = (0.26, 0.80, 0.55). Along it, the static permittivity with the cell held is 11.0, and the stiffness against stretching is 91 GPa. A shear thickness vibration's k² is up to 2.6%, with the normal along (x, y, z) = (−0.96, 0.00, 0.29). Its motion is along (x, y, z) = (0.38, 0.00, 0.92), with an e of 0.22 C/m² in size and a stiffness at zero field of 18.7 GPa. The static permittivity along that normal is 10.4.", "In a film that its substrate holds in the plane, the transverse coefficient e₃₁,f, which is the charge on its faces for a stretch in the plane, is up to 0.34 C/m² in size, with the film's normal along (x, y, z) = (−0.65, 0.00, 0.76). With that normal, e₃₁,f is +0.34 C/m² for a stretch along (x, y, z) = (0.76, 0.00, 0.65), against +0.05 for one across that. Of the +0.34, −0.25 comes from the electrons with the atoms held, and +0.59 from the atoms' shifts. The harvesting figure e₃₁,f²/ε is up to 1.3 GPa, with the normal along (x, y, z) = (−0.65, 0.00, 0.76), where the film's relative permittivity is 10.5.", "In size, the largest longitudinal d is 4.3 pC/N, along (x, y, z) = (0.33, 0.81, 0.49). The largest voltage coefficient g of a plate with electrodes on its faces, which is d over the free crystal's permittivity, both along its normal, is 43.6 mV m/N, along (x, y, z) = (0.33, 0.81, 0.49). The largest shear coefficient of any cut is 11.5 pC/N in size, with the field along b, and the shear in a plane that contains the field. The hydrostatic coefficient, which is the polarisation that an equal pressure on all sides gives, is 0.7 pC/N in size.", "The electrons' and the atoms' parts largely cancel, so e and the figures that follow from it are rough."]}, "run_times": {"this_property": ["r²SCAN+rVV10 finite-difference Γ-point phonons with their ground state (8 atoms, 5×5×5 k-mesh): 1.8 min on 16 vCPUs (AMD EPYC).", "r²SCAN DFPT permittivity and Born charges with their ground state (8 atoms, 5×5×5 k-mesh, 648-point k-mesh for the density and further k-points of its own for the field's response): 2.4 min on 16 vCPUs (AMD EPYC).", "r²SCAN+rVV10 single point with Berry-phase polarisation, 5 runs (8 atoms, 180 k-points): 67 to 76 s each on 4 vCPUs (AMD EPYC), summing to 6.0 min.", "r²SCAN+rVV10 single point with Berry-phase polarisation, 4 runs (8 atoms, 180 k-points): 33 to 41 s each on 16 vCPUs (AMD EPYC), summing to 2.5 min.", "Together these used 2.2 vCPU-hours."]}}